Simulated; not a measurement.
{"formula": "MgBeS2", "space_group": "I-42d", "property": "point defect", "of": {"defect": "S vacancy"}, "method": {"name": "HSE06 supercell at one k-point, with the atoms held where r²SCAN left them after a search in PBEsol, and corrected for its size", "program": "VASP 6.6.1, with our DFT code for the band gap and the permittivities, and pydefect 0.10.1 for the correction", "known_error": "Seven anion vacancies' levels were 0.5 eV from measured ones on average."}, "notes": ["Charges from +2 to −4 were calculated, in a supercell of 48 atoms whose images lie 9.9 Å apart. There, at one mean-value k-point, away from Γ, VASP relaxed 22 defect structures with PBEsol, and then, with r²SCAN, the best at each charge that the defect held. A relaxation stops, often at its first step in the second functional, once it is predicted to gain under 4 meV more in the first or 8 meV in the second, and that gain is counted. One that runs out of steps may have up to 50 meV left. The size correction (after Kumagai and Oba) uses a static permittivity of 7.1 to 7.4 by axis.", "The remaining notes are on the crystal's structure and ground state.", "The gap in r²SCAN is typically 20 to 30% too narrow, by our tests."], "caution": "Some of these results are doubtful; see the notes after them.", "structure": {"cell": {"a": 5.361, "c": 10.105}, "sites": [["Mg", "4a", 0, 0, 0], ["Be", "4b", 0, 0, 0.5], ["S", "8d", 0.2986, 0.25, 0.125]], "relaxed_in": "r²SCAN", "starting_structure": "a calculated one from the Alexandria database"}, "values": {"host_band_gap_eV": 4.18, "stable_charges": [2, 1, 0], "transition_levels": [{"charges": "+2/+1", "above_valence_band_eV": 2.19, "below_conduction_band_eV": 1.99}, {"charges": "+1/0", "above_valence_band_eV": 2.42, "below_conduction_band_eV": 1.76}]}, "ground_state": {"method": "r²SCAN", "program": "our DFT code", "energy_above_hull_meV_per_atom": 63, "magnetic_order": "none"}, "notes_on_the_results": {"notes": ["VASP then ran HSE06 on four of the defect's structures and on the perfect cell, with the atoms held. Those are the states that were stable in r²SCAN or might become so, and the hybrid hasn't tested any other charge. The valence-band top is the perfect cell's highest level, moved by r²SCAN's step from its k-point to the true top, and the gap of 4.2 eV is HSE06's by our DFT code.", "As the Fermi level rises through the gap, the defect's charge goes from +2 to +1, then 0. (+2/+1) lies 2.19 eV above the valence-band top and 1.99 eV below the conduction-band bottom. (+1/0) lies 2.42 eV above the valence-band top and 1.76 eV below the conduction-band bottom. No negative state was found to be stable in the gap (though the crossing (0/−1) lies only 0.24 eV inside the conduction band).", "Counting from the valence-band top, the study from r²SCAN's energies, in the same gap, has (+2/+1) at 2.11 eV; (+1/0) at 2.50 eV.", "At a charge of +2, its 2 nearest Be (at first 2.13 Å away) move about 0.55 Å outwards, and its 2 nearest Mg (at first 2.44 Å away) move about 0.55 Å outwards. At a charge of +1, with one unpaired electron and 48% of the atoms' spin on two Mg and one S, its 2 nearest Be (at first 2.13 Å away) move about 0.45 Å outwards, and its 2 nearest Mg (at first 2.44 Å away) move about 0.1 Å inwards. At a charge of 0, its 2 nearest Be (at first 2.13 Å away) move about 0.1 Å outwards, and its 2 nearest Mg (at first 2.44 Å away) move about 0.4 Å inwards.", "The charge +1 is stable by only 0.11 eV, which is within this method's error, so it may not be stable at all. HSE06 often makes so wide a gap too narrow, by a few tenths of an eV or, in the widest, by over 2 eV, so levels may lie further from one edge or both than is given, and one just inside the true gap may be missed."]}, "run_times": {"this_property": ["Our DFT code, r²SCAN single point (8 atoms, 75 k-points): 3 s on 4 vCPUs (Intel Xeon 6975P-C).", "Our DFT code, HSE06 single point (8 atoms, 32 k-points): 5 s on 16 vCPUs (AMD EPYC).", "Our DFT code, r²SCAN single point with band energies (8 atoms, 147 k-points, bands at 4 k-points): 3 s on 4 vCPUs (Intel Xeon 6975P-C).", "Our DFT code, r²SCAN DFPT Γ-point phonons, permittivity and Born charges with their ground state (8 atoms, 75 k-points, further k-points of its own for the field's response): 24 s on 4 vCPUs (AMD EPYC).", "pydefect, finite-size charge corrections, 27 runs: 2 s each on 4 vCPUs, summing to 54 s.", "Its runs, timed or not, include those on the perfect crystal, and the semilocal search for the defect's structures."]}}